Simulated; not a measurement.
{"formula": "Sr2MgPd4Ge3", "space_group": "P-4m2", "property": "optical response and colour of a metal", "method": {"name": "r²SCAN", "program": "dft", "known_error": "In our tests on 21 metals, its reflectance near 633 nm missed the measured one by 4 percentage points in the median, but by 19 to 28 in copper, TiN and AuAl₂, and in an earlier test by 38 in VN."}, "notes": ["The spectrum is that of independent particles, without local fields or spin–orbit coupling. The free electrons' damping isn't calculated, but taken as 0.1 eV. The transitions between bands are smeared by 0.1 eV, and their lifetimes, which would smooth peaks and dips, are left out.", "A reflectance is a flat surface's at normal incidence, and the colour is that of its mirror reflection in daylight. They and ε are means over polarisations. The film is free-standing and has that mean ε, and the sunlight is AM1.5G. The sphere is far smaller than the wavelength, and a value for a range is a mean over photon energy. The dip is the lowest clear local minimum from 390 to 750 nm, and its place is only rough.", "The lowest plasmon is taken as the first energy at which ε₁ rises through zero with an ε₂ under 2, or under 5 if that zero is sharp. The strongest peak of energy loss can lie far higher. Over 8 eV ε₁ often grazes zero, so the plasmon can be many eV wide, and another zero could have counted. Its energy hasn't been tested against measurement."], "structure": {"cell": {"a": 4.371, "c": 10.517}, "sites": [["Sr", "2g", 0, 0.5, 0.2566], ["Mg", "1a", 0, 0, 0], ["Pd", "1c", 0.5, 0.5, 0.5], ["Pd", "1d", 0, 0, 0.5], ["Pd", "2g", 0, 0.5, 0.8623], ["Ge", "1b", 0.5, 0.5, 0], ["Ge", "2g", 0, 0.5, 0.622]], "relaxed_in": "r²SCAN", "starting_structure": "a calculated one from the Alexandria database"}, "values": {"unscreened_plasma_energy_of_free_electrons_eV": 4.51, "least_unscreened_plasma_energy_over_polarisations_eV": 3.68, "polarisation_of_plasmon_and_onset": "across c", "lowest_plasmon_eV": 12.75, "interband_onset_eV": null, "reflectance_percent": {"450 nm": 45, "550 nm": 61, "633 nm": 63, "650 nm": 63}, "permittivity_at_633_nm": {"ε1": -8.1, "ε2": 10}, "dip_in_reflectance": {"wavelength_nm": 410, "reflectance_percent": 34}, "interband_ε2": {"0.5 eV": 76, "0.75 eV": 46, "1 eV": 28, "1.25 eV": 19, "1.5 eV": 17, "2 eV": 9.8, "3 eV": 6.1, "5 eV": 5.3}, "plasmonic_quality_−ε1/ε2_at_633_nm": 0.79, "colour_CIELAB": {"L*": 82, "a*": -2, "b*": 14, "C*": 15}, "sunlight_absorbed_by_an_opaque_piece_percent": 35, "daylight_through_a_10_nm_film_percent": 44, "width_of_hyperbolic_range_eV": 0.0, "absorption_of_a_small_sphere_in_water_um2_per_um3": {"400 to 700 nm": 33, "700 to 1350 nm": 6.2}, "mean_interband_ε2_from_800_to_2500_nm": 33}, "ground_state": {"method": "r²SCAN", "program": "dft", "energy_above_hull_meV_per_atom": 30, "magnetic_order": "none"}, "notes_on_the_results": {"notes": ["The free electrons' plasma energy is 4.51 eV (4.9 across c and 3.7 along c). The plasmon is given for light polarised across c, where the crystal conducts best. That polarisation's ε₁ first rises through zero at 3.14 eV, but with an ε₂ of 7.7 that is too damped to count as a plasmon. The lowest zero that is sharp, or has little loss, is the plasmon at 12.75 eV.", "For light polarised across c, the ε₂ of the transitions between bands is already over 1 at 0.3 eV, the lowest energy that is looked at, so no onset is given. A clear window, in which it stays under 1 just above the plasmon, is looked for only where the plasmon lies under 5 eV.", "At 633 nm, by axis, ε is −4.5 + 11i across c and −15 + 8.4i along c. Depending on the polarisation, it reflects 54% across c and 80% along c, a contrast of 26 points.", "Between 0.5 and 5 eV, a small sphere of it in water absorbs with its most prominent peak at 2.76 eV, where its cross-section for each volume is 57 μm² per μm³ and ε is −3.0 + 2.9i for the polarisation that absorbs most. The sphere's plasmon needs ε₁ near −3.5 and a small ε₂.", "From 5.13 eV to 6.73 eV, ε₁ is negative for one polarisation and positive for another, and that is the widest of several such stretches. But to count as hyperbolic it has to be larger in size than ε₂ in both, and no such range is 0.05 eV wide. Within that stretch it comes nearest at 5.94 eV, where ε is 1.0 + 4.1i across c and −0.98 + 4.0i along c."]}, "run_times": {"this_property": ["r²SCAN single point with independent-particle optics (10 atoms, 294 k-points, 147-point k-mesh for the optics, 164 bands, k·p interpolation between the k-points): 1.7 min on 4 vCPUs (AMD EPYC)."]}}